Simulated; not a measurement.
{"formula": "MgGaF5", "space_group": "C222_1", "property": "point defect", "of": {"defect": "interstitial Ga"}, "method": {"name": "r²SCAN supercell at one k-point, searched from several starting structures in PBEsol, corrected for its size, and set against HSE06's band edges", "program": "VASP 6.6.1, with our DFT code for the band edges and the permittivity, and pydefect 0.10.1 for the correction"}, "notes": ["Charges from +3 to +1 were calculated, in a supercell of 84 atoms whose images lie 10.0 Å apart. There, at one mean-value k-point, away from Γ, VASP relaxed 15 defect structures with PBEsol, and then, with r²SCAN, the best at each charge that the defect held. A relaxation stops, often at its first step in the second functional, once it is predicted to gain under 4 meV more in the first or 8 meV in the second, and that gain is counted. One that runs out of steps may have up to 50 meV left. The size correction (after Kumagai and Oba) uses a static permittivity of 5.5 to 6.5 by axis.", "The remaining notes are on the crystal's structure and ground state.", "The gap of a halide in r²SCAN is typically 25 to 35% too narrow, by our tests."], "caution": "Some of these results are doubtful; see the notes after them.", "structure": {"cell": {"a": 4.744, "b": 14.141, "c": 4.575}, "sites": [["Mg", "4b", 0, 0.1887, 0.25], ["Ga", "4b", 0, 0.4083, 0.25], ["F", "4a", 0.6626, 0, 0], ["F", "8c", 0.1716, 0.3026, 0.0338], ["F", "8c", 0.1953, 0.1018, 0.9973]], "relaxed_in": "r²SCAN", "starting_structure": "a calculated one, made by putting other elements into a structure from the Materials Project or the Crystallography Open Database and relaxing it with the learned potential PET-OMat"}, "values": {"host_band_gap_eV": 8.34, "stable_charges": [3, 1], "further_charges_may_be_stable": true, "transition_levels": [{"charges": "+3/+1", "above_valence_band_eV": 5.43, "below_conduction_band_eV": 2.9}], "formation_energy_with_fermi_level_at_valence_band_top_eV": {"+3": -13.31, "+2": -7.66, "+1": -2.44}, "formation_energy_with_fermi_level_in_mid_gap_eV": -0.8, "growth_for_these_energies": {"favours_the_defect": "most", "chemical_potentials_from_elements_at_0_K_eV": {"Ga": 0.0}, "in_equilibrium_with": ["the phases into which the crystal would decompose, in its place", "elemental Ga"]}, "opposite_growth": {"chemical_potentials_from_elements_at_0_K_eV": {"Ga": -8.34}, "in_equilibrium_with": ["the phases into which the crystal would decompose, in its place", "F₂ gas at 1000 K and 1 bar", "solid GaF₃ from the Materials Project"], "adds_to_formation_energy_eV": 8.34}}, "ground_state": {"method": "r²SCAN", "program": "our DFT code", "energy_above_hull_meV_per_atom": 17, "magnetic_order": "none"}, "notes_on_the_results": {"notes": ["Aligned by the mean electrostatic potential, HSE06's valence-band top lies 1.14 eV below r²SCAN's, and its conduction-band bottom 0.41 eV above r²SCAN's, whose gap is 6.79 eV with the supercell's settings. Unless it is said below, a deep level stays put while those edges move, so its depth changes by that edge's shift.", "The level (+3/+1) takes more than one electron at once (negative U), and there the charge +2 lies 0.21 eV higher. It isn't known whether the defect can turn negative.", "At a charge of +3, it has 6 F at 1.88 to 1.95 Å, and one Mg atom has moved 2.7 Å away from it. At a charge of +1, it has 6 F at 2.24 to 2.32 Å.", "These energies put the crystal 17 meV per atom above its competing phases of other formulas, which is within the functional's error, so it is taken as level with them, which narrows the chemical potentials' range or fixes them.", "At a charge of +1 the defect can capture a hole from the valence-band top, which frees 5.22 eV. Its luminescence isn't settled, since the runs of the two charges have the added atom or a neighbour in quite different places, which may be other forms, or only other sites of the same kind, so these numbers are only for information. The atoms then move, and give 2.47 eV to phonons, so the emission peaks at 2.76 eV. Of that relaxation, 0.65 eV is the correction for the cell's size, mostly for the ions' polarisation beyond it. The motion and its forces are only those within the cell. By the forces that set off that motion, the phonons' mean energy is 43 meV, and so the Huang–Rhys factor is 57. That makes the band 0.77 eV wide at half its height in the cold, and 0.93 eV at 300 K. The two states' parabolas cross 0.77 eV up, which is the classical barrier to capture without light. Any error in HSE06's gap passes into these energies. This capture is at the level (+2/+1), 5.22 eV above the valence-band top and 3.11 eV below the conduction-band bottom. That isn't among the levels above, since the state at a charge of +2 misses being stable by 0.21 eV where it comes nearest. In that state, with one unpaired electron and 57% of the atoms' spin on one Ga, it has 6 F at 2.00 to 2.19 Å, and one Mg atom has moved 2.7 Å away from it. The atoms' path between the two charges isn't known, so the phonons' energy, the Huang–Rhys factor and the barrier can't be trusted. The hole is taken from its band's edge, though by this method it first traps itself in this crystal, by 1.87 eV, which would lower the zero-phonon line by as much. In our tests in GaN, this method's emission peaks were 0.15 to 0.9 eV too low.", "At charges of +3 and +1, four of the structures began with this Ga exchanged with a nearby Mg. Low-lying results were relaxed at neighbouring charges too. The promising ones were relaxed with r²SCAN too, and were to count only where they lay over 0.05 eV below the best other structure. In VASP's runs with r²SCAN, those led to a lower structure than the rest of the search did, by 0.63 eV at +3 and 0.38 eV at +2. At +3 and +2 this Ga has taken the place of one Mg, and lies 0.24 Å from that site. So the defect is there really Ga on Mg's site, with an interstitial Mg 2.92 to 2.95 Å away. At +3 that Mg has 6 F at 1.94 to 1.98 Å. No barrier between the forms was calculated, so a higher one may persist, with other levels. Not every stable charge has that form, and a level between two forms holds only in equilibrium, since the atoms have to change places. At +1 a structure with this Ga on Mg's site and one with it as an ordinary interstitial are about equally low, so which of them the defect takes is uncertain. Once this Ga has the site of one Mg, and that atom lies about 3.4 Å away or more, the two are taken as separate defects, and aren't counted here. In PBEsol such a pair lies below the structure that is counted, by about 0.2 eV at +3, with the Mg 3.6 Å away. So there, and perhaps at other charges, the defect is only metastable. Once it has parted, its energies, levels and stable charges would be those two defects', and not these.", "Where this defect's charge is +3 or +2, an atom has left its site, or a carrier lies some way off, so the defect has no clear centre. The size correction's point charge is then put at whichever of several places, among the defect's parts, makes the correction largest. One point charge describes so extended a defect only roughly, so those energies and their levels are less sure.", "These further numbers aren't settled. With a calculated band mass of 0.56 free-electron masses, a hydrogen-like model would bind the electron at a charge of 0 by roughly 0.2 eV.", "No charge more negative than +1 was calculated. The defect may rearrange again to take more carriers, so which of those are stable isn't known.", "These numbers aren't settled, and are only for information. With the Fermi level at the valence-band top, the formation energy came out at 5.70 eV or less at a charge of 0. A bound isn't a run's energy, but that of the next charge with a weakly bound carrier added.", "F₂ is taken as no richer than at 1000 K and 1 bar, and all else is at 0 K. With the Fermi level less than 4.44 eV above the valence-band top its energy is below zero, so it would form until it had pushed the Fermi level back.", "The size correction reaches 3.3 eV, so the energy at a charge of +3 and +2 is less sure. Each charge's spin was chosen at a k-point that splits degenerate levels, and in PBEsol unless another came close there, so a higher one may be the true one. Only its likeliest places were calculated, so a lower one may have been missed. Only the nearest neighbours are listed, so longer bonds may be left out. HSE06 often makes so wide a gap too narrow, by a few tenths of an eV or, in the widest, by over 2 eV, so levels may lie further from one edge or both than is given, and one just inside the true gap may be missed. The edges' error also passes into the formation energies of charged states, and of those with a shallow or localised carrier."], "on_the_method": {"known_error": "This sort of defect wasn't checked systematically, but donors' levels deeper than 0.1 eV were 0.4 eV from measured ones on average, and anion vacancies' 0.6 eV; formation energies were 0.5 eV off for Schottky and Frenkel pairs, nearly all in halides, and a like calculation of neutral oxygen vacancies was 0.8 eV off."}}, "run_times": {"this_property": ["Our DFT code, r²SCAN single point (14 atoms, 75 k-points): 11 s on 4 vCPUs (Intel Xeon).", "Our DFT code, HSE06 single point (14 atoms, 36 k-points): 16 s on 16 vCPUs (AMD EPYC).", "Our DFT code, r²SCAN single point with band energies (14 atoms, 144 k-points, bands at 4 k-points): 12 s on 4 vCPUs (AMD EPYC).", "Our DFT code, r²SCAN DFPT Γ-point phonons, permittivity and Born charges with their ground state (14 atoms, 75 k-points, further k-points of its own for the field's response): 27 s on 16 vCPUs (AMD EPYC).", "pydefect, finite-size charge corrections, 23 runs: 2 to 5 s each on 4 vCPUs, summing to 70 s.", "Its runs, timed or not, include those on the perfect crystal, and any on an element, but not those behind its hull of competing phases."]}}